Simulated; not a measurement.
{"formula": "C4H8ClCuOS", "space_group": "P2_1/c", "property": "relaxed structure and formation energy", "method": {"name": "r²SCAN+rVV10", "program": "dft", "known_error": "On molecular and organic crystals with hydrogen in our tests, none with a Hubbard U, it put 14 formation energies 0.1 eV per atom below their measured enthalpies, and made volumes 5% too small, on average. Its competing phases and elements may have used any of our builds. Put on one zero, their energies agreed within 0.13 meV per atom in nine of ten, but about one magnetic run in fifty ended in another state."}, "notes": ["The hull is built from a list of measured and predicted phases of these elements, in the same method. Most of those were relaxed by a learned potential and then loosely by DFT, which in a few left the potential's cell as it was.", "In our tests the cohesive energies of 22 transition metals missed by 0.4 eV per atom on average, and a compound carries its elements' errors in proportion.", "The formation energy leaves out zero-point energy, which matters with so much hydrogen.", "An organic compound can lie far above the hull and still keep, since its bonds change only over high barriers.", "The groups are judged by their atoms' distances, and leave out bonds to metals.", "A label such as H1 counts that element's sites, in the structure's order.", "Our list of phases has no other structure of this formula, so none was compared.", "r²SCAN binds monovalent Cu in halides too weakly against divalent Cu and the metal, by 0.3 to 0.5 eV for each Cu atom in our tests against measurement. So it makes the real CuCl, CuBr and CuI unstable, and halides with less Cu too stable.", "r²SCAN+rVV10 puts Cu's and Ag's filled d levels too high, so such a compound's gap is typically 0.6 to 1.1 eV too narrow, and can close."], "values": {"formation_energy_eV_per_atom": -0.298, "energy_above_hull_meV_per_atom": 141, "cohesive_energy_eV_per_atom": 4.1, "band_gap_eV": 3.38, "gap_is_direct": true, "least_direct_gap_eV": 3.38, "density_g_per_cm3": 2.13, "volume_Å3_per_atom": 9.91, "magnetic_order": "none", "covalent_groups_of_non_metals_per_formula_unit": {"C4H8OS": 1}, "dimensions_of_bonding": 2, "is_polar": false, "nearest_neighbours_Å": {"H–C": 1.09, "C–O": 1.42, "C–S": 1.82, "Cu–S": 2.21, "Cu–Cl": 2.35}, "neighbours": {"Cu": "2 S at 2.21 and 2.29 Å and 2 Cl at 2.35 and 2.37 Å [CuS₂Cl₂ tetrahedron, angles 94 to 122°]", "H1, H2, H3, H4, H5, H6, H7 and H8": "1 C at 1.09 to 1.10 Å", "C1 and C2": "2 H at 1.09 Å (109 to 110° apart), 1 C at 1.51 Å and 1 S at 1.82 to 1.83 Å (C–C–S 111°)", "C3 and C4": "2 H at 1.09 to 1.10 Å (109° apart), 1 O at 1.42 Å and 1 C at 1.51 Å (O–C–C 112 to 113°)", "O": "2 C at 1.42 Å (113° apart)", "S": "2 C at 1.82 and 1.83 Å (96° apart) and 2 Cu at 2.21 and 2.29 Å", "Cl": "2 Cu at 2.35 and 2.37 Å (86° apart)"}, "shortest_distances_of_other_pairs_Å": {"Cu–Cu": 3.22}, "lowest_mixture_of_other_formulas": [{"formula": "CH4", "space_group": "I-43m", "share_of_atoms": 0.391, "formation_energy_eV_per_atom": -0.258, "structure_is_from": "the Materials Project"}, {"formula": "(H3O)Cl", "space_group": "R3m", "share_of_atoms": 0.312, "formation_energy_eV_per_atom": -0.969, "structure_is_from": "the Materials Project"}, {"formula": "C", "share_of_atoms": 0.172}, {"formula": "CuS", "space_group": "R-3m", "share_of_atoms": 0.125, "formation_energy_eV_per_atom": -0.291, "structure_is_from": "our own calculations"}], "energy_above_that_mixture_meV_per_atom": 141}, "measured": ["Measured at 293 K: a = 9.507 Å, b = 6.503 Å, c = 11.426 Å and β = 104.57° (Salivon et al., Acta Crystallographica C, 2007; COD 2015817). The relaxed volume is 7.2% smaller. In the measured cell, the relaxed fractional coordinates put every atom but H within 0.12 Å of its measured place, and every H within 0.28 Å. A measured place of H is often rough, above all where it was found with X-rays, which hardly see H and put it too near the atom that it is bonded to.", "Measured: volume 10.68 Å³/atom (293 K, diffraction)."], "structure": {"cell": {"a": 9.166, "b": 6.382, "c": 11.144, "beta": 103.36}, "sites": [["Cu", "4e", 0.0114, 0.0627, 0.142], ["H", "4e", 0.1032, 0.0545, 0.4354], ["H", "4e", 0.2366, 0.2567, 0.489], ["H", "4e", 0.2645, -0.0057, 0.6748], ["H", "4e", 0.2717, 0.5973, 0.8107], ["H", "4e", 0.3289, 0.5161, 0.3382], ["H", "4e", 0.361, 0.1361, 0.1766], ["H", "4e", 0.363, 0.5881, 0.9704], ["H", "4e", 0.5068, 0.1861, 0.7445], ["C", "4e", 0.1943, 0.1463, 0.4141], ["C", "4e", 0.2895, 0.0876, 0.7592], ["C", "4e", 0.3174, 0.0068, 0.3892], ["C", "4e", 0.4028, 0.2414, 0.2551], ["O", "4e", 0.4401, 0.1242, 0.3662], ["S", "4e", 0.112, 0.1966, 0.7788], ["Cl", "4e", 0.159, 0.6523, 0.5425]], "relaxed_in": "r²SCAN+rVV10", "before_relaxation": {"source": "a measured one from the Crystallography Open Database", "space_group": "P2_1/c", "cell": {"a": 9.507, "b": 6.503, "c": 11.426, "beta": 104.57}, "sites": [["Cu", "4e", 0.0136, 0.0593, 0.1358], ["H", "4e", 0.1224, 0.0557, 0.431], ["H", "4e", 0.233, 0.2339, 0.4794], ["H", "4e", 0.261, 0.0111, 0.6858], ["H", "4e", 0.2786, 0.5737, 0.8189], ["H", "4e", 0.3197, 0.5041, 0.3268], ["H", "4e", 0.3526, 0.1541, 0.1908], ["H", "4e", 0.3538, 0.5738, 0.9577], ["H", "4e", 0.4775, 0.1879, 0.7417], ["C", "4e", 0.1952, 0.144, 0.411], ["C", "4e", 0.2809, 0.0895, 0.7604], ["C", "4e", 0.3166, 0.0141, 0.3882], ["C", "4e", 0.3919, 0.2477, 0.257], ["O", "4e", 0.4328, 0.1343, 0.3666], ["S", "4e", 0.1115, 0.2022, 0.7793], ["Cl", "4e", 0.1568, 0.656, 0.5432]]}}, "notes_on_the_results": {"notes": ["DFT reaches this structure both by itself and after a learned potential has taken the relaxation's first steps. No distortion of lower symmetry was looked for, except any that an order of spins or orbitals brings, so the crystal may be unstable against one.", "Its volume ends 7% smaller than in the measured structure from which it began. The calculation leaves out thermal and zero-point expansion.", "Through its 2 S and 2 Cl, Cu shares an edge with 1 Cu, and corners with 2 Cu (Cu–S–Cu 127°). That count leaves out C and O.", "The strongest bonds, judged by their lengths, form layers, and the shortest contact between those is H–O at 2.26 Å. Between atoms other than H it is C–O at 3.20 Å.", "The formation energy is relative to fcc Cu, H₂ molecules, graphite, O₂ molecules, orthorhombic S₈ and Cl₂ molecules.", "The CuS in the mixture lies 8 meV per atom below a measured form, which is in space group P6_3/mmc (COD 9009723).", "The relaxed crystal is itself among the listed phases, and the Materials Project or the COD lists a sample in its space group.", "No moments survive from a start with parallel spins.", "The band gap is direct, at Γ. The valence bands are as high at the zone-boundary point k = (0.5, 0, 0), to within 0.01 eV. Here k is in the reciprocal axes of the conventional cell."]}, "run_times": {"relaxation_and_ground_state": ["The learned potential PET-MAD, first guess at the structure, which DFT may not use (64 atoms): 17 s on 4 vCPUs (Intel Xeon).", "r²SCAN+rVV10 single point, 2 runs (64 atoms, 18 k-points, spin-polarised): 16 s each on 16 vCPUs (AMD EPYC).", "r²SCAN+rVV10 relaxation, 5 runs (64 atoms): from 14 s (18 k-points, 2 steps) to 35 s (18 k-points, 11 steps) on 16 vCPUs (AMD EPYC), summing to 1.9 min.", "r²SCAN+rVV10 single point with band energies, 2 runs (64 atoms, 18 k-points): 20 s (bands at 32 k-points) and 32 s (bands at 44 k-points) on 16 vCPUs (AMD EPYC).", "Together these used 53 vCPU-minutes."]}}